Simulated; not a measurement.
{"formula": "Y10Al3Bi3", "space_group": "P-62m", "property": "magnetic moments under pressure", "method": {"name": "r²SCAN, from cells of slightly less and more volume with the shape and atoms relaxed, at 0 K", "program": "dft", "known_error": "In our tests of r²SCAN on three strongly magnetic metals, the net moment's fall with pressure was within 12% of the measured one in two of them, but three times too small in YFe₂, and in 29 crystals whose d ln m/d ln V was 1 or more, another meta-GGA found no magnetic order in half, and typically differed by a factor of two in the rest."}, "notes": ["The values leave out spin–orbit coupling."], "caution": "The crystal's structure or ground state is in some doubt; see the notes after the results.", "structure": {"cell": {"a": 8.93, "c": 6.585}, "sites": [["Y", "3f", 0.2389, 0, 0], ["Y", "3g", 0.7618, 0, 0.5], ["Y", "4h", "1/3", "2/3", 0.2378], ["Al", "3f", 0.6057, 0, 0], ["Bi", "3g", 0.3973, 0, 0.5]], "relaxed_in": "r²SCAN", "starting_structure": "a guess, made by putting other elements into another crystal's structure, and relaxing or resizing it with learned potentials"}, "values": {"log_moment_slope_with_log_volume": 7.54, "hydrostatic_bulk_modulus_GPa": 60.5}, "ground_state": {"method": "r²SCAN", "program": "dft", "energy_above_hull_meV_per_atom": 3, "magnetic_order": "ferromagnetic", "kind_of_order_is_decided_in_this_method": false}, "notes_on_the_results": {"notes": ["With 2% less and more volume (steps of 0.02 in ln V), and the shape and atoms relaxed, in the same magnetic order, the pressure changes by +1.26 and −1.16 GPa, which is a bulk modulus of 60.5 GPa. Each 1% of volume changes a by 0.27% and c by 0.45%.", "The integral of the spin density's size, which is 0.06 μB per atom, changes by −15.56% when squeezed and by +14.60% when stretched, so d ln m/d ln V is 7.54. The net moment changes by −0.106 and +0.098 μB per formula unit.", "The remaining notes are on the crystal's structure and ground state.", "The magnetic order is undecided, since the lowest states are too close to rank with confidence. DFT often gives a metal weak moments that the real one lacks, so this one's may not be real."]}, "run_times": {"this_property": ["r²SCAN relaxation in a fixed cell, 5 runs (16 atoms, 288 k-points, spin-polarised): from 69 s (1 step) to 3.0 min (4 steps) on 16 vCPUs (AMD EPYC), summing to 10 min."]}}